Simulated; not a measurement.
{"material": "amorphous Ta₅₈Hf₂₄Nb₁₈ oxide", "family": "optical oxide films and glasses", "design": {"base": "Ta", "second": "Hf", "second_percent": 24, "third": "Nb", "third_percent": 18, "fourth": null, "fourth_percent": 0}, "nominal_atomic_percent": {"Hf": 7.1, "Nb": 5.33, "O": 70.41, "Ta": 17.16}, "method": "One cell of this glass, which learned potentials quenched from the melt and DFT then relaxed. One cell's values scatter about the glass's. Springs kept the hot anions from pairing. So fast a quench leaves more disorder than a real glass has, and the composition may really crystallise or unmix. VASP then calculated the cells in r²SCAN+rVV10 at one k-point, without spin. A cell counts as relaxed if no force is over 0.15 eV/Å. A learned potential proposes how the ions follow a strain or a field, and directions in which it slides are pinned. That can leave one cell's modulus a fifth too high. The moduli are Voigt's averages, an upper bound. Neighbours are counted within 1.32 times the cation's usual distance to its three nearest anions, and their means are over the cations. The mean bond length averages each kind of bond's median. The formation energy is from the elements' crystals and molecules, whose runs had their own cutoff and k-meshes, with no correction. The electrons' responses are plain r²SCAN's. The spectrum is of independent electrons on a finer mesh, with the empty bands raised by HSE06's shift. Tauc's line is fitted where α is 30,000 to 200,000 per cm, and no gap is given where it ends well below the cells' lowest transitions. The index is at 633 nm, from ε∞ in a finite field, with that spectrum's dispersion.", "check_against_measurements": {"summary": "Against measurements on dense films and bulk glasses of oxides and oxynitrides, this method's mean error, and its root-mean-square error in a change, were: density 1% low and 5% (45 cases); Young's modulus 18% low and 21% (29 cases); index 1% high and 3% (34 cases); dielectric constant κ 3% low and 37% (76 cases); Tauc gap 13% low and 23% (31 cases, and 1 with no value). Over amorphous materials of all sorts, they were 1% high and 2% for 50 bond lengths, and 1% high and 13% for 53 coordination numbers. No formation energy or thermal conductivity was compared.", "properties": {"density": {"bar": "met", "least_change_taken_as_resolved": "12%"}, "Young's modulus": {"bar": "missed, with an error in a change of 21% (23% among films), against a bar of 11% and 64% for predicting no change", "least_change_taken_as_resolved": "26%"}, "refractive index": {"bar": "missed, with an error in a change of 4.1% among films, against a bar of 3.5% and 19% for predicting no change", "least_change_taken_as_resolved": "7%"}, "dielectric constant κ": {"bar": "missed, with an error in a change of 37% (45% among films), against a bar of 15% and 90% for predicting no change", "least_change_taken_as_resolved": "57%"}, "Tauc gap": {"bar": "missed, with an error in a change of 23%, against a bar of 9% and 39% for predicting no change", "least_change_taken_as_resolved": "26%"}, "mean bond length": {"bar": "missed, with an error in a change of 2.7% among films, against a bar of 2% and 22% for predicting no change", "least_change_taken_as_resolved": "4%"}, "mean coordination number": {"bar": "missed, with an error in a change of 13% (15% among films), against a bar of 10% and 69% for predicting no change", "least_change_taken_as_resolved": "17%"}}}, "atoms_in_the_cell": {"Hf": 7, "Nb": 6, "O": 69, "Ta": 16}, "density_g_per_cm3": 7.116, "youngs_modulus_gpa": 75.46, "mean_coordination": 5.69, "mean_bond_length_angstrom": 1.988, "formation_energy_ev_per_atom": -3.131, "static_dielectric_constant": 17.528, "refractive_index": 2.091, "tauc_gap_ev": 4.66, "bulk_modulus_gpa": 71.131, "shear_modulus_gpa": 28.514, "electronic_dielectric_constant": 4.197, "hse06_gap_between_levels_at_gamma_ev": 4.538, "failures": [], "structure_from_the_learned_potential": {"cubic_cell_side_angstrom": 11.124, "positions_angstrom": {"Hf": [[6.285, 5.394, 2.874], [1.154, 4.705, 9.077], [7.279, 0.68, 7.447], [6.001, 2.554, 4.702], [0.201, 5.088, 2.049], [10.536, 0.062, 9.139], [7.847, 8.435, 6.195]], "Nb": [[9.054, 3.179, 9.671], [1.161, 1.841, 0.291], [7.179, 5.843, 10.02], [5.326, 3.191, 8.729], [0.181, 8.403, 7.3], [8.776, 8.094, 2.511]], "O": [[2.931, 5.596, 9.2], [0.094, 8.446, 11.017], [9.127, 10.153, 10.02], [3.093, 4.505, 1.233], [4.734, 3.392, 10.543], [7.551, 9.932, 3.046], [7.776, 10.493, 5.891], [8.544, 7.465, 9.88], [8.939, 1.887, 3.178], [7.35, 4.008, 4.199], [7.37, 6.6, 7.021], [1.804, 1.281, 6.288], [7.834, 6.498, 2.755], [3.176, 8.811, 4.889], [10.727, 2.275, 5.044], [10.312, 1.696, 10.499], [4.665, 6.57, 2.508], [1.107, 4.855, 3.957], [6.534, 5.517, 0.53], [3.417, 8.512, 8.423], [7.998, 1.883, 5.53], [0.501, 5.352, 11.038], [5.704, 1.242, 6.301], [5.807, 8.735, 6.108], [0.143, 6.619, 8.854], [2.178, 9.617, 1.85], [1.667, 2.926, 10.05], [5.689, 5.872, 4.758], [5.504, 5.429, 8.823], [6.467, 1.028, 3.447], [1.437, 11.049, 3.974], [9.942, 10.93, 4.329], [10.479, 9.043, 2.394], [8.005, 8.596, 0.925], [0.634, 9.612, 6.012], [9.763, 4.381, 3.104], [9.89, 4.751, 5.814], [7.117, 9.961, 8.352], [9.047, 5.234, 10.241], [7.295, 3.931, 9.207], [6.097, 7.613, 9.698], [4.705, 10.064, 2.455], [5.4, 1.321, 1.074], [9.484, 8.454, 7.315], [8.088, 0.46, 1.115], [3.859, 10.662, 6.994], [6.175, 10.089, 11.101], [1.583, 6.69, 2.145], [10.022, 6.615, 1.445], [5.964, 3.849, 6.804], [8.565, 3.124, 0.456], [1.492, 4.304, 7.086], [1.023, 0.013, 10.639], [0.917, 6.907, 6.185], [2.765, 1.762, 1.328], [4.284, 6.764, 7.038], [4.07, 2.884, 5.123], [0.541, 9.554, 8.675], [6.087, 1.569, 8.879], [8.661, 1.601, 8.604], [10.453, 0.406, 7.183], [5.301, 3.538, 2.636], [3.793, 2.557, 7.886], [10.487, 3.758, 8.717], [8.689, 8.15, 4.499], [0.164, 3.054, 1.405], [10.964, 0.494, 1.6], [3.63, 7.352, 11.007], [3.911, 0.416, 4.502]], "Ta": [[4.32, 2.855, 1.158], [0.613, 5.147, 5.71], [3.216, 6.343, 1.418], [3.055, 10.196, 3.595], [3.659, 1.438, 6.262], [4.06, 8.887, 6.588], [0.505, 9.829, 1.142], [9.389, 1.695, 1.345], [7.485, 9.18, 10.073], [8.162, 0.219, 4.232], [0.251, 0.466, 5.5], [4.172, 6.973, 9.204], [9.233, 3.4, 4.569], [6.22, 10.862, 1.724], [5.813, 5.718, 6.567], [10.353, 6.79, 10.578]]}}, "structure_relaxed_by_dft": {"cubic_cell_side_angstrom": 11.065, "positions_angstrom": {"Hf": [[6.345, 5.39, 2.847], [1.199, 4.571, 8.992], [7.254, 0.706, 7.378], [5.936, 2.645, 4.702], [0.358, 4.98, 2.019], [10.372, 0.075, 9.099], [7.755, 8.507, 6.447]], "Nb": [[9.026, 3.172, 9.606], [1.212, 1.737, 0.317], [7.126, 5.846, 9.899], [5.283, 3.183, 8.682], [0.322, 8.252, 7.39], [8.461, 8.332, 2.739]], "O": [[2.973, 5.458, 9.239], [0.11, 8.325, 10.925], [9.035, 10.111, 10.097], [3.03, 4.452, 1.237], [4.706, 3.384, 10.487], [7.339, 9.929, 3.212], [7.644, 10.474, 5.823], [8.44, 7.46, 10.174], [8.932, 1.967, 3.215], [7.386, 4.036, 4.164], [7.344, 6.612, 7.228], [1.747, 1.203, 6.29], [7.795, 6.643, 2.503], [3.211, 8.729, 4.687], [10.661, 2.225, 5.097], [10.264, 1.696, 10.472], [4.689, 6.494, 2.496], [1.301, 4.785, 3.903], [6.522, 5.464, 0.467], [3.067, 8.317, 8.24], [7.949, 1.938, 5.578], [0.573, 5.179, 10.918], [5.642, 1.256, 6.245], [5.697, 8.574, 6.219], [0.27, 6.526, 8.777], [2.084, 9.485, 1.795], [1.696, 2.788, 9.988], [5.875, 5.986, 4.727], [5.45, 5.42, 8.758], [6.419, 1.119, 3.448], [1.381, 10.941, 3.914], [9.828, 10.799, 4.306], [10.17, 8.965, 2.253], [7.4, 8.958, 1.081], [0.802, 9.54, 6.098], [9.853, 4.374, 3.131], [9.986, 4.83, 5.797], [7.261, 9.824, 8.201], [9.021, 5.224, 9.93], [7.24, 3.899, 9.122], [6.008, 7.639, 9.584], [4.652, 10.057, 2.292], [5.47, 1.357, 1.054], [9.575, 8.233, 7.226], [8.072, 0.529, 1.234], [3.803, 10.546, 6.919], [6.022, 10.325, 10.742], [1.615, 6.687, 2.103], [10.076, 6.356, 1.342], [5.922, 3.884, 6.706], [8.599, 3.216, 0.463], [1.616, 4.245, 7.018], [0.99, 11.008, 10.605], [1.139, 6.896, 6.101], [2.813, 1.671, 1.37], [4.189, 6.649, 6.967], [3.98, 2.884, 5.076], [0.437, 9.522, 8.691], [6.048, 1.553, 8.804], [8.616, 1.552, 8.607], [10.23, 0.266, 7.11], [5.289, 3.584, 2.653], [3.755, 2.538, 7.832], [10.489, 3.621, 8.613], [8.453, 8.122, 4.609], [0.227, 2.957, 1.444], [10.889, 0.468, 1.599], [3.625, 7.35, 10.926], [3.86, 0.422, 4.439]], "Ta": [[4.346, 2.812, 1.173], [0.791, 5.141, 5.642], [3.239, 6.297, 1.385], [3.041, 10.164, 3.471], [3.607, 1.414, 6.208], [3.885, 8.772, 6.478], [0.427, 9.725, 1.076], [9.405, 1.771, 1.384], [7.356, 9.162, 10.081], [8.076, 0.379, 4.236], [0.228, 0.319, 5.483], [4.067, 6.929, 9.109], [9.282, 3.447, 4.62], [6.257, 10.709, 1.582], [5.827, 5.769, 6.544], [10.328, 6.638, 10.562]]}}, "run_times": ["melt and quench on the learned potential PET-MAD-S 1.6 (with VASP's single points, to correct its pressure), 6 runs (98 atoms): 7,192 to 8,158 s each on 4 vCPUs (AMD EPYC).", "r²SCAN+rVV10 relaxation in VASP, 6 runs (98 atoms): 455 to 1,775 s each on 16 vCPUs (AMD EPYC, Intel Xeon).", "r²SCAN response to a field in VASP, 4 runs (98 atoms): 1,012 to 2,975 s each on 16 vCPUs (AMD EPYC, Intel Xeon).", "r²SCAN+rVV10 force constants in VASP, 4 runs (98 atoms): 983 to 1,577 s each on 16 vCPUs (AMD EPYC).", "r²SCAN+rVV10 elastic constants in VASP, 6 runs (98 atoms): 783 to 1,620 s each on 16 vCPUs (AMD EPYC, Intel Xeon).", "HSE06 levels in VASP, 4 runs (98 atoms): 162 to 428 s each on 16 vCPUs (AMD EPYC, Intel Xeon).", "r²SCAN optical spectrum in VASP, 4 runs (98 atoms): 898 to 1,053 s each on 16 vCPUs (AMD EPYC)."]}